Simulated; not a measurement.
{"material": "amorphous Hf₀.₉Zr₀.₁O₂ on 4H-SiC", "family": "amorphous insulators on GaN and silicon carbide", "design": {"channel": "4H-SiC", "host": "Hf", "guest": "Zr", "share": 0.1, "nitrogen": 0}, "what": "one cell of amorphous Hf₀.₉Zr₀.₁O₂", "formula": "Hf30Zr3O66", "method": "Quenched from the melt with the learned potential PET-MAD, which also gave the vibrations, and relaxed with its cell in r²SCAN (our DFT code). The gap with vibrations is from one snapshot, so its difference from the gap at rest is noisy. A gap is at Γ. It passes over one filled level for every 20 anions, and up to as many empty ones that are spread over fewer than ten atoms. The optical permittivity is from r²SCAN in VASP.", "check_against_measurements": {"summary": "Barriers for holes were compared with 18 photoemission values from three groups, mostly of simple oxides on GaN. A change of insulator within one group's values was 0.63 eV off, against 1.03 eV for predicting no change, but among the metal oxides alone it was hardly better than predicting no change. Barriers for electrons failed the same check (1.6 eV off, no better than no change), and oxynitrides, the interface's own dipole and the other properties are unchecked.", "properties": {"barrier for holes": {"bar": "missed, with an error in a change of 0.63 eV, where 0.5 was allowed and predicting no change gives 1.03", "least_change_taken_as_resolved": "0.65 eV"}}, "failed": {"barrier for electrons": "an error in a change of 1.63 eV, against a bar of 0.50 and 1.60 for predicting no change"}}, "known_limit": "Against 12 measured cases on GaN and SiC, ten of this method's conduction edges were within about 0.8 eV, as often high as low. MgO's was about 3 eV too low, and that of an oxide of Al and Ti 1.5 eV too high. So a change in the barrier for electrons between insulators was no better than predicting none.", "caveats": ["By our own rule, a cell is partly crystallised if its cations' strongest Bragg peak is over half a perfect crystal's. Glassy ones have 0.15 to 0.4 of it, and some lie between.", "The hybrid's gaps of these glasses can miss those of real films by about 2 eV either way. Silica's is 9.9 eV against a measured 8.9 (Afanas'ev and Stesmans, 2000), and MgO's barriers on GaN are 2.3 eV for holes and 0.1 for electrons, against a measured 1.2 and 2.8 (Supardan and colleagues, 2019)."], "quench_ps": 14.1, "partly_crystallised": false, "density_g_cm3": 8.437, "optical_permittivity_zz": 4.094, "gap_ev": {"r2scan": 4.616, "hse06": 5.71, "dielectric_dependent_pbe0": 6.424, "dielectric_dependent_pbe0_with_vibrations": 6.13}, "cations": {"Hf": {"anions_around": 6.3, "median_bond_angstrom": 2.11}, "Zr": {"anions_around": 6.333, "median_bond_angstrom": 2.125}}, "largest_force_left_ev_angstrom": 0.019, "structure_from_learned_potential": {"lattice_angstrom": [[10.98, 0.0, 0.0], [0.0, 10.98, 0.0], [0.0, 0.0, 10.98]], "sites_fractional": [["O", 0.9619, 0.8491, 0.9899], ["Hf", 0.6598, 0.9702, 0.6409], ["Hf", 0.6139, 0.2069, 0.4209], ["Hf", 0.1865, 0.691, 0.2092], ["O", 0.7557, 0.2583, 0.3192], ["O", 0.8322, 0.9203, 0.6692], ["O", 0.0538, 0.0983, 0.1856], ["Hf", 0.7066, 0.5555, 0.3762], ["Hf", 0.1725, 0.2433, 0.254], ["Zr", 0.9671, 0.8967, 0.8003], ["O", 0.66, 0.7053, 0.264], ["O", 0.8619, 0.658, 0.4374], ["Hf", 0.2491, 0.0094, 0.7782], ["Hf", 0.7165, 0.1887, 0.1602], ["O", 0.8562, 0.3817, 0.7507], ["O", 0.2749, 0.6671, 0.6986], ["O", 0.0508, 0.5387, 0.5739], ["O", 0.1528, 0.6733, 0.0298], ["Hf", 0.4342, 0.7642, 0.6493], ["O", 0.3183, 0.4066, 0.5299], ["Hf", 0.9552, 0.4088, 0.1531], ["Hf", 0.2722, 0.7036, 0.8849], ["O", 0.6274, 0.0533, 0.2929], ["O", 0.4883, 0.9365, 0.5704], ["O", 0.1249, 0.3379, 0.098], ["O", 0.7252, 0.8784, 0.4469], ["O", 0.7025, 0.2093, 0.7708], ["O", 0.4927, 0.0661, 0.0249], ["O", 0.0705, 0.0314, 0.7124], ["Hf", 0.2088, 0.2869, 0.9354], ["O", 0.022, 0.2881, 0.5885], ["O", 0.5349, 0.4772, 0.3193], ["Hf", 0.5478, 0.1745, 0.8763], ["O", 0.7091, 0.4811, 0.539], ["O", 0.4991, 0.3459, 0.776], ["O", 0.3194, 0.1805, 0.1707], ["O", 0.3488, 0.9389, 0.3127], ["Hf", 0.4496, 0.0562, 0.217], ["O", 0.8813, 0.2501, 0.0857], ["O", 0.2063, 0.1107, 0.9194], ["O", 0.6073, 0.9946, 0.824], ["O", 0.1496, 0.8598, 0.1914], ["Hf", 0.511, 0.896, 0.9573], ["O", 0.7603, 0.0174, 0.1075], ["O", 0.5447, 0.2397, 0.2119], ["O", 0.8594, 0.7221, 0.8329], ["Hf", 0.3694, 0.2818, 0.6456], ["O", 0.4374, 0.143, 0.4027], ["O", 0.8395, 0.4777, 0.2879], ["Hf", 0.7127, 0.8911, 0.2656], ["O", 0.1905, 0.6074, 0.3989], ["O", 0.2663, 0.8674, 0.5826], ["Hf", 0.8486, 0.2488, 0.8903], ["O", 0.0294, 0.3043, 0.8783], ["O", 0.0374, 0.5835, 0.2177], ["O", 0.3646, 0.6455, 0.2413], ["O", 0.6747, 0.2603, 0.9915], ["O", 0.2267, 0.3402, 0.7569], ["O", 0.5411, 0.8817, 0.1594], ["Hf", 0.3448, 0.0037, 0.4775], ["O", 0.3817, 0.8767, 0.8179], ["O", 0.2982, 0.5226, 0.9181], ["O", 0.0426, 0.3617, 0.3255], ["O", 0.4723, 0.6553, 0.812], ["O", 0.0673, 0.5723, 0.8236], ["Hf", 0.0025, 0.5321, 0.3951], ["Hf", 0.5125, 0.6903, 0.1477], ["Hf", 0.9372, 0.0063, 0.072], ["Zr", 0.6826, 0.6845, 0.8204], ["O", 0.8995, 0.9052, 0.2476], ["Hf", 0.0414, 0.416, 0.7211], ["O", 0.5444, 0.3007, 0.564], ["O", 0.2587, 0.1245, 0.6055], ["Hf", 0.4366, 0.3696, 0.1642], ["O", 0.624, 0.779, 0.6783], ["Hf", 0.068, 0.9587, 0.3148], ["O", 0.9605, 0.0106, 0.4684], ["Hf", 0.0708, 0.1262, 0.5585], ["O", 0.4027, 0.1318, 0.773], ["O", 0.0658, 0.8027, 0.4211], ["Hf", 0.9827, 0.6506, 0.9563], ["O", 0.6319, 0.7554, 0.9812], ["O", 0.0071, 0.7817, 0.6482], ["O", 0.9057, 0.0702, 0.8988], ["O", 0.5214, 0.5176, 0.0698], ["O", 0.6559, 0.5066, 0.8163], ["O", 0.17, 0.1035, 0.3937], ["Hf", 0.6762, 0.378, 0.6834], ["O", 0.4433, 0.6565, 0.5068], ["O", 0.4021, 0.3182, 0.9868], ["O", 0.1505, 0.8503, 0.8385], ["Hf", 0.8953, 0.835, 0.5064], ["Hf", 0.4684, 0.4855, 0.8946], ["Hf", 0.3678, 0.525, 0.4065], ["O", 0.6965, 0.1108, 0.5402], ["O", 0.8925, 0.5114, 0.0205], ["O", 0.2985, 0.3931, 0.2761], ["O", 0.3881, 0.764, 0.0241], ["Zr", 0.152, 0.7072, 0.5714]]}, "structure_after_r2scan": {"lattice_angstrom": [[11.199, -0.322, 0.064], [-0.322, 10.385, -0.111], [0.064, -0.111, 11.323]], "sites_fractional": [["O", 0.9688, 0.8672, 0.9733], ["Hf", 0.6585, 0.0092, 0.6683], ["Hf", 0.6245, 0.2211, 0.4349], ["Hf", 0.2269, 0.7095, 0.1668], ["O", 0.7309, 0.3229, 0.3071], ["O", 0.8206, 0.9388, 0.6707], ["O", 0.047, 0.0986, 0.189], ["Hf", 0.7185, 0.52, 0.3584], ["Hf", 0.1692, 0.2415, 0.2596], ["Zr", 0.9555, 0.9145, 0.7885], ["O", 0.6854, 0.6914, 0.2555], ["O", 0.8324, 0.6279, 0.4672], ["Hf", 0.2441, 0.0027, 0.7767], ["Hf", 0.7163, 0.2102, 0.1591], ["O", 0.8487, 0.3691, 0.7438], ["O", 0.2907, 0.6477, 0.6994], ["O", 0.032, 0.5325, 0.5716], ["O", 0.1458, 0.6821, 0.0095], ["Hf", 0.4413, 0.7683, 0.6524], ["O", 0.3455, 0.4065, 0.5341], ["Hf", 0.9884, 0.4316, 0.1489], ["Hf", 0.268, 0.6924, 0.8743], ["O", 0.6447, 0.0737, 0.2918], ["O", 0.4967, 0.9548, 0.5851], ["O", 0.1428, 0.3371, 0.0968], ["O", 0.734, 0.8809, 0.4232], ["O", 0.6818, 0.1887, 0.7746], ["O", 0.475, 0.0517, 0.037], ["O", 0.0751, 0.0397, 0.7091], ["Hf", 0.2011, 0.2979, 0.9272], ["O", 0.0182, 0.2761, 0.5772], ["O", 0.5306, 0.4968, 0.3006], ["Hf", 0.5268, 0.168, 0.897], ["O", 0.68, 0.4138, 0.5117], ["O", 0.4967, 0.348, 0.783], ["O", 0.323, 0.1746, 0.1891], ["O", 0.3686, 0.9225, 0.3275], ["Hf", 0.4568, 0.053, 0.2277], ["O", 0.8859, 0.2611, 0.0854], ["O", 0.1886, 0.1085, 0.9137], ["O", 0.5898, 0.9822, 0.8472], ["O", 0.1708, 0.873, 0.2041], ["Hf", 0.4983, 0.8737, 0.9731], ["O", 0.7579, 0.0294, 0.1047], ["O", 0.5438, 0.2426, 0.1906], ["O", 0.8554, 0.7292, 0.8212], ["Hf", 0.3654, 0.2835, 0.6556], ["O", 0.4537, 0.1461, 0.3981], ["O", 0.8766, 0.5144, 0.2701], ["Hf", 0.7187, 0.8938, 0.254], ["O", 0.2006, 0.623, 0.4481], ["O", 0.2726, 0.8651, 0.5962], ["Hf", 0.8419, 0.2601, 0.8958], ["O", 0.0224, 0.3227, 0.8819], ["O", 0.0968, 0.5858, 0.221], ["O", 0.3694, 0.6534, 0.2561], ["O", 0.6758, 0.2639, 0.9896], ["O", 0.2097, 0.3342, 0.747], ["O", 0.5448, 0.8702, 0.1702], ["Hf", 0.3594, 0.001, 0.4826], ["O", 0.3635, 0.8709, 0.839], ["O", 0.2944, 0.5016, 0.9151], ["O", 0.047, 0.366, 0.3183], ["O", 0.4739, 0.6654, 0.8234], ["O", 0.0795, 0.585, 0.7919], ["Hf", 0.0139, 0.5656, 0.3924], ["Hf", 0.5282, 0.6659, 0.1744], ["Hf", 0.9314, 0.0241, 0.0667], ["Zr", 0.6785, 0.7, 0.8226], ["O", 0.8985, 0.8992, 0.2142], ["Hf", 0.0335, 0.403, 0.7096], ["O", 0.5318, 0.247, 0.5934], ["O", 0.265, 0.1222, 0.5985], ["Hf", 0.4215, 0.3582, 0.1674], ["O", 0.6252, 0.795, 0.6833], ["Hf", 0.0501, 0.9425, 0.3075], ["O", 0.9648, 0.9946, 0.4655], ["Hf", 0.0809, 0.1154, 0.5493], ["O", 0.3931, 0.1258, 0.7842], ["O", 0.0154, 0.7678, 0.3974], ["Hf", 0.9889, 0.6683, 0.9265], ["O", 0.6288, 0.745, 0.9905], ["O", 0.9947, 0.7972, 0.6388], ["O", 0.8918, 0.0805, 0.8918], ["O", 0.5164, 0.5061, 0.0697], ["O", 0.6587, 0.5126, 0.8034], ["O", 0.1715, 0.0929, 0.3878], ["Hf", 0.6677, 0.3594, 0.6831], ["O", 0.4615, 0.6673, 0.5114], ["O", 0.3975, 0.3033, 0.9854], ["O", 0.1379, 0.8272, 0.8121], ["Hf", 0.8711, 0.8193, 0.5106], ["Hf", 0.4691, 0.4877, 0.9012], ["Hf", 0.3579, 0.5422, 0.4145], ["O", 0.7199, 0.1313, 0.5418], ["O", 0.9174, 0.528, 0.0164], ["O", 0.2973, 0.3949, 0.291], ["O", 0.3723, 0.7372, 0.0387], ["Zr", 0.1417, 0.6968, 0.6185]]}, "run_times": ["r²SCAN and HSE06 on the channel's crystal in our DFT code (8 atoms): 8 s on 16 vCPUs (Intel Xeon).", "melt, quench and vibrations of the glass with PET-MAD, 6 runs (99 atoms): 1,699 to 2,197 s each on 4 vCPUs (AMD EPYC).", "r²SCAN relaxation of the glass in our DFT code, 6 runs (99 atoms): 256 to 1,039 s each on 16 vCPUs (AMD EPYC, Intel Xeon).", "levels of the glass in our DFT code, once with HSE06 and twice with dielectric-dependent PBE0, 6 runs (99 atoms): 452 to 1,726 s each on 16 vCPUs (AMD EPYC, Intel Xeon).", "melt and quench of the insulator on the channel with PET-MAD, 10 runs (273 atoms): 716 to 1,701 s each on 16 vCPUs (AMD EPYC, Intel Xeon).", "r²SCAN relaxation of the stack in our DFT code, 10 runs (369 atoms): 267 to 666 s each on 16 vCPUs (AMD EPYC, Intel Xeon)."]}